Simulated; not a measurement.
{"fragment": "PH2", "formula": "PH2", "face": "IrSi(011)", "about": "Part of a network of reactions for the thermal atomic layer deposition of IrSi on itself. The slab was cut from the crystal at rev-vdW-DF2's lattice (a = 5.556, b = 3.295, c = 6.265 Å), and is 7.4 Å thick, with its lowest 50% of atoms held and Si outermost. In rev-vdW-DF2 it had the lowest surface energy, by only 1 to 3%, of 38 endings of 9 low-index faces that aren't polar, each in its smallest cell, at chemical potentials midway between those of the film's equilibria with its two neighbouring solids. In rev-vdW-DF2's tests of this slab with Cl, CO and an adatom, a finer k-mesh than the energies' moved an energy of adsorption by up to 0.03 eV (1.6%), and more held layers by 0.07 eV (4.1%), where the percentages are of those energies' mean size.", "method": "Plane-wave PAW DFT. rev-vdW-DF2 made the structures and vibrations, from starts that learned potentials proposed, and r²SCAN+rVV10, optB88-vdW and RPBE are single points on those structures. optB88-vdW is close kin to rev-vdW-DF2, so their agreement shows little, and RPBE has no dispersion, so it binds large fragments too weakly. A star marks what is adsorbed. Each fragment is alone in its cell on a clean face, where a film that grows is crowded and rough. Energies are electronic, with no zero-point energy unless they say so. The slab is Ir48Si48, with its lowest 48 atoms held, in a cell of 1.57 nm² by 22.5 Å, with a dipole correction. Its k-mesh is 2×2 shifted for structures and 2×2 shifted for energies, which are extrapolated from a Gaussian smearing of 0.2 eV. Each energy had a search for lower electronic states. rev-vdW-DF2's also tested for a magnet, and the other methods have spin only where it found one. Free molecules and solids were relaxed in rev-vdW-DF2 too, in cells and meshes of their own, and each method has one cutoff for them and the slab. Atoms count as bonded within 1.22 times the sum of their covalent radii plus 0.1 Å, and hollows of different stacking aren't told apart. Wavenumbers are with the slab held still, so by the reduced mass the stretch of a bond to one of its atoms is too low, by up to about half where that atom is much the lighter.", "search": "The learned potential PET-MAD relaxed 32 starts, which were made by docking it at random sites. It then tried 16 changes to the lowest. Another learned potential relaxed 96 more starts. DFT relaxed 4 of the proposed structures.", "known_errors": ["Against 9 binding energies of H, O and small molecules on Ru, Rh and Ir, derived from measurements, the mean absolute error was 0.33 eV (29% of the mean size) in rev-vdW-DF2, 0.49 (43%) in r²SCAN+rVV10, 0.33 (29%) in optB88-vdW and 0.29 (25%) in RPBE. In rev-vdW-DF2, all of them were too strong. RPBE's error is mostly that of NH₃ and two alkanes, which it binds too weakly or not at all. In rev-vdW-DF2, 7 differences between them of over 0.2 eV (0.61 on average) were 25% off, and 100% had the right sign. So rev-vdW-DF2 missed our pass mark (0.2 eV and 25%, with differences under 50% off and 85% right in sign). Trends between faces are barely tested. No measured case had a halogen, a precursor or a large ligand, or was on Mo or a compound.", "A random 75 early fragments were searched again, about three times as hard and from another seed. In rev-vdW-DF2 that found a state over 0.1 eV lower (3% of a mean formation energy) in 6 of them, by at most 0.8 eV. The larger ones among them had had about 50 to 65 starts on PET-MAD, where later ones have 112."], "formation_energy_eV": {"reaction": "PH3(g) → PH2* + 0.5 H2(g)", "rev-vdW-DF2": -1.48, "r²SCAN+rVV10": -1.68, "optB88-vdW": -1.41, "RPBE": -0.97, "range": "0.71 eV, 51% of their mean size (0.27 eV without RPBE)", "signs": "agree"}, "in_rev-vdW-DF2": {"bonded": "P to 2 Ir", "bonds_to_the_slab_Å": {"P1–Ir(s)": [2.28, 2.3]}, "own_bonds_Å": {"P1–H2": 1.42, "P1–H3": 1.42}, "bader_charge_e": 0.19, "bader_charges_e": {"P1": 1.1, "H2": -0.45, "H3": -0.45}, "work_function_eV": {"clean": 4.95, "with_it": 4.66}, "d_band_centre_of_the_bonded_atoms_when_clean_eV": -2.1, "largest_move_of_a_slab_atom_Å": 0.29, "wavenumbers_cm-1": "104 273 350 520 569 629 1065 2304 2344", "poses_and_their_eV_above_it_on_the_structures_mesh": [["P to 2 Ir", 0.0], ["P to 1 Ir and 1 Si", 0.39], ["P to 1 Ir and 1 Si", 0.55], ["P to 2 Ir and 1 Si", 0.58]], "structure_Å": "P1 0.00 0.00 1.33; H2 0.55 0.84 2.33; H3 -0.92 -0.78 2.09; Ir(s) -0.77 1.00 -0.60; Ir(s) 1.29 -0.92 -0.31"}, "run_times": ["a search for a fragment's poses with the learned potential PET-MAD (99 atoms): 125 s on 16 vCPUs (AMD EPYC).", "relaxations with a learned potential, and not DFT (99 atoms): 9 s on one shared H100.", "rev-vdW-DF2 relaxation of a slab, 5 runs (96 to 99 atoms): 55 to 195 s each on 16 vCPUs (AMD EPYC).", "rev-vdW-DF2 single point on a slab, with a search for lower electronic states, 3 runs (96 to 99 atoms): 24 to 304 s each on 16 vCPUs (AMD EPYC, Intel Xeon).", "r²SCAN+rVV10 single point on a slab, with a search for lower electronic states, 2 runs (96 to 99 atoms): 125 to 126 s each on 16 vCPUs (AMD EPYC).", "optB88-vdW single point on a slab, with a search for lower electronic states, 2 runs (96 to 99 atoms): 24 to 110 s each on 16 vCPUs (AMD EPYC, Intel Xeon).", "RPBE single point on a slab, with a search for lower electronic states, 2 runs (96 to 99 atoms): 22 to 30 s each on 16 vCPUs (AMD EPYC).", "rev-vdW-DF2 force constants of an adsorbate by finite differences in the DFT code (99 atoms): 345 s on 16 vCPUs (AMD EPYC)."]}